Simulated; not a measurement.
{"series": "Fluorite oxides with 2 Si on cation sites, in a cell of 32 formula units, as a (111) film at +1% strain", "what_changes": "the host", "about": "These values are gathered from the members' own records, and the series may have further members that aren't given here. A pair of members is compared in the methods that have both. The methods disagree on it if two put it in opposite orders, each by more than any stated margin, and it's otherwise too close to tell if one is within that margin. Signs are counted likewise. A percentage is null where the mean size is within the margin. Agreement between methods doesn't show that they're right.", "quantities": [{"quantity": "the monoclinic (P2₁/c) phase's energy over that of the polar phase in the film's named orientation, in meV per formula unit"}, {"quantity": "the tetragonal (P4₂/nmc) phase's energy over that of the polar phase in the film's named orientation, in meV per formula unit"}, {"quantity": "the best-oriented polar phase's energy over that of the polar phase in the film's named orientation, in meV per formula unit"}, {"quantity": "the polar phase's gap, in eV", "methods_and_checks": ["DFT, from structures that the learned potential PET-MAD proposed. Each semilocal functional has its own relaxations, and any other method is a single point on those of r²SCAN+rVV10. A film is a bulk cell, strained from its own composition's stress-free polar phase. The gap counts a defect's level. The nearest checks against measurements follow. The HSE06 gap, against a film of Hf0.5Zr0.5O2: 6% too high on 1 value (mark 10%). This met our marks."], "members": [{"member": "Hf0.5Zr0.5O2", "note": "No value, as the polar phase distorted past our own limits for counting it as that phase, or changed its variant."}, {"member": "HfO2", "r²SCAN+rVV10": 4.9, "r²SCAN": 4.94, "PBEsol": 4.32, "LDA": 4.25, "HSE06": 6.08}, {"member": "ZrO2", "note": "The polar phase isn't kept in r²SCAN. Its own record lists a doubt. The cell that is listed as the polar phase is strongly distorted, and lies 26% of the way to the tetragonal phase.", "r²SCAN+rVV10": 4.29, "PBEsol": 3.74, "LDA": 3.73, "HSE06": 5.42}], "agreement": {"margin": 0.03, "all methods": {"on_each_member's_sign": {"agree": 2, "disagree": 0}, "on_each_pair's_order": {"agree": 1, "disagree": 0}}, "PBEsol against r²SCAN+rVV10": {"on_each_member's_sign": {"agree": 2, "disagree": 0}, "on_each_pair's_order": {"agree": 1, "disagree": 0}, "mean_difference": -0.565, "mean_absolute_difference_as_percent_of_the_mean_size": 12.3, "mean_absolute_difference_in_changes_between_members_as_percent_of_their_mean_size": 4.9}, "LDA against r²SCAN+rVV10": {"on_each_member's_sign": {"agree": 2, "disagree": 0}, "on_each_pair's_order": {"agree": 1, "disagree": 0}, "mean_difference": -0.605, "mean_absolute_difference_as_percent_of_the_mean_size": 13.2, "mean_absolute_difference_in_changes_between_members_as_percent_of_their_mean_size": 14.8}, "HSE06 against r²SCAN+rVV10": {"on_each_member's_sign": {"agree": 2, "disagree": 0}, "on_each_pair's_order": {"agree": 1, "disagree": 0}, "mean_difference": 1.15, "mean_absolute_difference_as_percent_of_the_mean_size": 25.1, "mean_absolute_difference_in_changes_between_members_as_percent_of_their_mean_size": 8.2}}}, {"quantity": "the barrier to uniform reversal by the tetragonal structure, in meV per formula unit"}, {"quantity": "the barrier to uniform reversal across the cation planes, in meV per formula unit"}, {"quantity": "the barrier on the lowest free path found, in meV per formula unit"}, {"quantity": "the polarisation that reverses by the tetragonal structure, in μC/cm²", "methods_and_checks": ["DFT, from structures that the learned potential PET-MAD proposed. Each semilocal functional has its own relaxations, and any other method is a single point on those of r²SCAN+rVV10. A film is a bulk cell, strained from its own composition's stress-free polar phase. The nearest checks against measurements follow, for r²SCAN+rVV10. The polarisation by the tetragonal route, against spontaneous ones inferred from Y-doped HfO2 films: 12% off on 3 values (mark 20%). This met our marks. That polarisation, against √3 times the remanent one of (111) HfO2 films with Ce, Y or Zr: 2.1 times as large on 5 values (mark 20%); the changes are 46% off; 2 of 2 go the right way. This missed our marks. A remanent value counts only the part of a film that is polar and switches."], "members": [{"member": "Hf0.5Zr0.5O2", "note": "No value, as the polar phase distorted past our own limits for counting it as that phase, or changed its variant."}, {"member": "HfO2", "r²SCAN": 33.0, "PBEsol": 36.9, "LDA": 40.1}, {"member": "ZrO2", "note": "The polar phase isn't kept in r²SCAN. Its own record lists a doubt. The cell that is listed as the polar phase is strongly distorted, and lies 26% of the way to the tetragonal phase.", "PBEsol": 42.2, "LDA": 44.8}]}, {"quantity": "the polarisation that reverses across the cation planes, in μC/cm²", "methods_and_checks": ["DFT, from structures that the learned potential PET-MAD proposed. Each semilocal functional has its own relaxations, and any other method is a single point on those of r²SCAN+rVV10. A film is a bulk cell, strained from its own composition's stress-free polar phase. The nearest checks against measurements follow, for r²SCAN+rVV10. The polarisation by the tetragonal route, against spontaneous ones inferred from Y-doped HfO2 films: 12% off on 3 values (mark 20%). This met our marks. That polarisation, against √3 times the remanent one of (111) HfO2 films with Ce, Y or Zr: 2.1 times as large on 5 values (mark 20%); the changes are 46% off; 2 of 2 go the right way. This missed our marks. A remanent value counts only the part of a film that is polar and switches."], "members": [{"member": "Hf0.5Zr0.5O2", "note": "No value, as the polar phase distorted past our own limits for counting it as that phase, or changed its variant."}, {"member": "HfO2", "r²SCAN+rVV10": 83.4, "r²SCAN": 86.3, "PBEsol": 82.6, "LDA": 81.0}, {"member": "ZrO2", "note": "The polar phase isn't kept in r²SCAN. Its own record lists a doubt. The cell that is listed as the polar phase is strongly distorted, and lies 26% of the way to the tetragonal phase. In PBEsol, the reversed state of the route across the cation planes distorted past our own limits for counting it as that phase, or changed its variant.", "LDA": 79.9}]}]}